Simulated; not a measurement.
{"formula": "CuAsF6", "space_group": "C2/m", "property": "band gap under pressure", "method": {"name": "r²SCAN, from cells of slightly less and more volume with the shape and atoms relaxed, at 0 K", "program": "dft", "known_error": "In our tests of r²SCAN on nine mostly stiff crystals without moments, the gap's dE/d ln V was on average 1.0 eV from the measured one and its dE/dP 7 meV per GPa, though a soft crystal's error per GPa can be many times that."}, "notes": ["The remaining notes are on the crystal's structure and ground state.", "r²SCAN puts Cu's and Ag's filled d levels too high, so such a compound's gap is typically 1 to 2 eV too narrow, and can close."], "caution": "Some of these results are doubtful; see the notes after them.", "structure": {"cell": {"a": 9.121, "b": 5.528, "c": 5.29, "beta": 124.75}, "sites": [["Cu", "2a", 0, 0, 0], ["As", "2d", 0, 0.5, 0.5], ["F", "4i", 0.2744, 0, 0.3806], ["F", "8j", 0.051, 0.2734, 0.7756]], "relaxed_in": "r²SCAN", "starting_structure": "a calculated one, made by putting other elements into a structure from the Materials Project or the Crystallography Open Database and relaxing it with the learned potential PET-OMat"}, "values": {"gap_slope_with_pressure_meV_per_GPa": 12.8, "gap_slope_with_log_volume_eV": -0.28, "least_direct_gap_slope_with_log_volume_eV": -0.35, "hydrostatic_bulk_modulus_GPa": 21.5}, "ground_state": {"method": "r²SCAN", "program": "dft", "energy_above_hull_meV_per_atom": 98, "band_gap_eV": 0.06, "magnetic_order": "none"}, "notes_on_the_results": {"notes": ["With 1% less and more volume (steps of 0.01 in ln V), and the shape and atoms relaxed, the pressure changes by +0.21 and −0.22 GPa, which is a bulk modulus of 21.5 GPa. Each 1% of volume changes a by 0.64%, b by 0.02% and c by 0.57%, and the angles too.", "The r²SCAN gap changes by +3 meV when squeezed and by −2 meV when stretched, so dE/d ln V is −0.28 eV and dE/dP is 12.8 meV per GPa.", "The least direct gap changes by +4 meV when squeezed and by −3 meV when stretched, so its dE/d ln V is −0.35 eV and its dE/dP is 16.3 meV per GPa.", "Its elastic constants didn't settle whether the structure is mechanically stable, and these results are for it with its symmetry kept.", "A slope of under 1 eV in the volume is within the method's error, so even its sign is unsure."]}, "run_times": {"this_property": ["r²SCAN relaxation in a fixed cell, 9 runs (8 atoms, 810 k-points): from 11 s (2 steps) to 25 s (4 steps) on 16 vCPUs, summing to 2.2 min.", "r²SCAN single point with band energies, 3 runs (8 atoms, 432 k-points, bands at 532 k-points): 7 to 10 s each on 16 vCPUs (AMD EPYC), summing to 24 s.", "Together these used 42 vCPU-minutes."]}}